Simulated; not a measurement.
{"property": "capture of carriers at a defect's level", "host": "α-quartz SiO₂", "formula": "SiO2", "space_group": "P3_221", "defect": "Mg on a site of Si next to an interstitial K", "symbol": "Mg_Si–K_i", "level": "(+1/0)", "method": "Every value is calculated by DFT, and not measured, in our plane-wave PAW DFT code. Each is under its method's name: the screened hybrid HSE06; DD-r²SCAN, which is r²SCAN with a share of 1/ε∞ = 0.417 of unscreened exact exchange; the middle-range hybrid HISS; or plain r²SCAN, whose gap is too narrow. The cell has 144 sites, on r²SCAN's lattice, with one mean-value k-point and smooth cutoffs centred on 510 eV (HSE06 and HISS) and 540 eV (DD-r²SCAN and r²SCAN). Each charge's start came from a search of many sites, shapes and spins in r²SCAN and HSE06, on an earlier build. HSE06 relaxed those starts. To find two states that a downhill path joins, one charge's structure is then given the other charge and relaxed. Each method relaxed both states at those spins, and followed each along the line through the minima, with closed shells kept unpolarised. Lower electronic states were searched for at both minima's structures, and not at the other points. The points take a looser SCF tolerance than the default, which moved a test's energy by under 0.2 meV. Where the carrier leaves its orbital on the defect, the difference of the two curves is extended as a straight line. Levels have Kumagai and Oba's correction (Phys. Rev. B 89, 195205), and count from that method's own band edges. The ions beyond the cell are added, as a second vibration that a point charge displaces, to the relaxation energies, Huang–Rhys factors, light, barriers and cross-sections. Cross-sections follow Alkauskas, Yan and Van de Walle (Phys. Rev. B 90, 075202), on each method's anharmonic curves. All take HSE06's electron–phonon coupling with the bands within 26 meV of the edge, uncorrected for the cell's charge, and a point charge's Sommerfeld factor at HSE06's harmonic mean mass. That analysis is by our own code. There is no spin–orbit coupling, dispersion term, vibrational entropy or narrowing of the gap by vibrations.", "lab_check": {"result": "This kind missed most of the marks that were set before it was compared with measurements. Only its levels passed. The figures are HSE06's, mostly for Si, Ge and GaN, and no gate oxide or silicon nitride was checked.", "levels": "Passed in HSE06 and DD-r²SCAN, and missed in the other two. 55 of 57 were found, and missed by 0.13 eV on average (10% of the gap), and by up to 0.67. DD-r²SCAN's missed by 0.13, HISS's by 0.18 and r²SCAN's by 0.28. Differences within a host missed by 0.14 eV, which is 90% of their mean size, though those over 0.2 eV had the right sign in 93% of pairs. The only three in oxides (Ga₂O₃ and ZnO) were all about 0.4 eV too shallow (34 to 71% of their depth). HSE06's gaps of GaN and AlN are 8% too narrow, and the other hybrids' 5 to 16% too wide. Oxides' gaps may be further off.", "relaxation_energies": "Missed. 20 were too large by 0.17 eV on average (53% of the measured mean), as an offset and not a factor, and the other hybrids' were larger still. In GaN about 0.07 eV of that comes from how the measured ones are defined. Changes within a host were good to 28%, and those over 0.1 eV had the right sign in 96% of pairs. Ten phonon energies were 37% too low, largely as they leave out the ions beyond the cell.", "light": "Missed. All 16 energies were too low, by 0.45 eV on average (17%; DD-r²SCAN's missed by 12% and HISS's by 11%) and by up to 1.3 in ZnO, though changes over 0.2 eV within a host all had the right sign. Ten widths in GaN were within 11% on average, but their order was unreliable.", "cross_sections": "Missed badly. 30 of 44 got a value. The 16 that release under three times their relaxation energy were off by a median factor of 10, and by up to 10⁵. The other 14 were off by a median factor of about 6,000, and by up to 10¹⁰ or more, nearly all too low, as were all 7 at attractive centres.", "barriers": "Missed. The cross-sections' own had a value for only 11, which missed by 0.02 eV on average, or as much as their size. Of the 16 classical barriers on the curves, 8 were under 0.1 eV, and the rest were 0.12 to 2.3 eV. So a high barrier or a small cross-section here doesn't show that the real capture is slow."}, "known_error": "A random sample, of 69 levels of 25 defects, was repeated in HSE06 in a cell about twice as large, at one k-point. In gaps over 2 eV the levels moved by 0.3% of the gap on average, the relaxation energies by 1.5% of their mean and the barriers by 5% of theirs. In narrower gaps those were 1.3%, 7% and 27%, the last mostly in a few cases. Cross-sections typically moved under twofold, but at worst by over 10⁵ (in Ge). By the later, fuller set of those repeats, about one in nine distances between the minima, and one in seven Huang–Rhys factors, moved by 10% or more. Searching 26 crossings in all coordinates changed their barriers by about 20% of their mean, and lowered 5 by over 0.1 eV. In a small cell, VASP's HSE06 repeated 172 sums of the two relaxation energies to 0.3% of their mean in the wider gaps, and to 0.5% in the narrower. In one more it ended in another electronic state, and was 55% higher. A barrier that rests on an extended curve is rough. Searching 61 defects again, with three times the random moves, found a lower state at 7 of their 183 stable charges (4%).", "definitions": "Q is the mass-weighted distance along the straight line from the higher charge's minimum (x = 0) to the lower's (x = 1). A charge's relaxation energy is its energy at the other's structure above its own minimum. Its phonon energy is from the cell's curvature along Q about that minimum, and its Huang–Rhys factor counts the phonons in its relaxation. A barrier on the curves is the least classical energy at which the two states meet, with the carrier at its band's edge. Tunnelling or a crossing off the line can make a real activation energy far lower, and a repulsive centre's field adds to it. Marcus's is (released − λ)²/4λ, for the mean relaxation energy λ, where the two are within twofold. A capture is inverted if it releases more than the final charge's relaxation energy. Light's energies are vertical ones, between the level and that band's edge. They're given where they lie in the gap and both charges keep the carrier on the defect, and don't show that it glows. A width is at half height, for a Gaussian. It takes one vibration along the line for all those in the cell, and so is narrower than they would give wherever soft and stiff ones both take part. A cross-section is for direct capture by many phonons alone, into one final structure, and is the coefficient over √(3kT/m), with the density-of-states mass. It leaves out capture through excited or hydrogen-like states, other vibrations, Auger capture and light, so a real one can be far larger. The carrier is taken to be in its band, though many oxides trap holes by themselves. A host's atom between the sites, with an empty site beside it, has sometimes just swung aside by about 1 Å, with its bonds whole. A small v is a vacancy.", "notes_with_values_in_HSE06_unless_they_name_another_method": ["Some of these results are doubtful; see the notes after them."], "band_gap_eV": {"HSE06": 7.82, "DD-r²SCAN": 10.58, "HISS": 8.97, "r²SCAN": 6.61}, "level_above_valence_band_eV": {"HSE06": 2.14, "DD-r²SCAN": 3.45, "HISS": 2.78, "r²SCAN": 0.94}, "distance_between_the_minima_u½Å": {"HSE06": 8.63, "DD-r²SCAN": 11.92, "HISS": 11.5, "r²SCAN": 9.21}, "longest_move_of_an_atom_Å": {"HSE06": 0.83, "DD-r²SCAN": 1.21, "HISS": 1.21, "r²SCAN": 0.93}, "part_of_each_relaxation_energy_from_ions_beyond_the_cell_eV": 0.33, "states": [{"charge": 1, "net_spin_μB": 0, "structure_in_HSE06": "One O lies between the sites, with 1 O at 1.43 Å, 1 Si at 1.71 Å and 1 K at 2.43 Å. One K lies between the sites, with 8 O at 2.43 to 2.91 Å and 2 Si at 3.08 to 3.12 Å. One Mg lies between the sites, with 4 O at 1.84 to 2.11 Å. A 4-fold site of Si is empty, 1.54 Å from the O, 1.95 Å from the K and 1.44 Å from the Mg. A 2-fold site of O is empty, 1.17 Å from the O, 1.52 Å from the K and 3.05 Å from the Mg. The two empty sites are 1.62 Å apart.", "relaxation_energy_eV": {"HSE06": 2.97, "DD-r²SCAN": 4.56, "HISS": 4.27, "r²SCAN": 1.69}, "phonon_energy_meV": {"HSE06": 41, "DD-r²SCAN": 49, "HISS": 51, "r²SCAN": 40}, "Huang_Rhys_factor": {"HSE06": 66.0, "DD-r²SCAN": 89.0, "HISS": 80.0, "r²SCAN": 36.0}}, {"charge": 0, "net_spin_μB": 1, "structure_in_HSE06": "One K lies between the sites, with 9 O at 2.43 to 3.07 Å, 1 Mg at 2.79 Å and 2 Si at 3.02 to 3.09 Å. One Mg lies 0.71 Å from a 4-fold site of Si, with 4 O at 1.82 to 2.05 Å. Those two atoms are 2.79 Å apart. Only an atom's twelve nearest neighbours are counted, and others may be as near as the last.", "relaxation_energy_eV": {"HSE06": 4.59, "DD-r²SCAN": 5.33, "HISS": 5.14, "r²SCAN": 4.38}, "phonon_energy_meV": {"HSE06": 18, "DD-r²SCAN": 25, "HISS": 24, "r²SCAN": 19}, "Huang_Rhys_factor": {"HSE06": 240.0, "DD-r²SCAN": 200.0, "HISS": 200.0, "r²SCAN": 220.0}}], "electron_capture": {"reaction": "Mg_Si–K_i(+1) + e⁻ → Mg_Si–K_i(0)", "centre": "attractive", "energy_released_eV": {"HSE06": 5.68, "DD-r²SCAN": 7.13, "HISS": 6.19, "r²SCAN": 5.67}, "barrier_rests_on_an_extended_curve_in": "HSE06, DD-r²SCAN, HISS and r²SCAN", "barrier_on_the_curves_eV": {"HISS": 0.09}, "Marcus's_barrier_eV": {"HSE06": 0.24, "DD-r²SCAN": 0.24, "HISS": 0.12}, "emitted_light_eV": {"HSE06": 1.09, "DD-r²SCAN": 1.81, "HISS": 1.05, "r²SCAN": 1.28}, "its_width_at_0_K_eV": {"DD-r²SCAN": 1.01, "r²SCAN": 0.95}, "doubts_on_the_cross_section": "In HSE06 and r²SCAN the curves cross close to the minimum at which the coupling was taken, where a coupling that is linear in the move vanishes, so the cross-section may be off tenfold or more, mostly by being too small. An attractive centre often captures much faster through its hydrogen-like states.", "direct_multiphonon_cross_section_at_300_K_cm²": {"HSE06": 3.6e-15, "r²SCAN": 2.1e-15}, "in_HSE06": {"coupling_eV_per_u½Å": 0.086, "coupling_taken_at": "Mg_Si–K_i(+1)", "Sommerfeld_factor_at_300_K": 25.0, "coefficient_at_300_K_cm³_per_s": 6.1e-08, "cross_section_cm²": {"150 K": 3.7e-15, "450 K": 4.1e-15}, "its_activation_energy_near_300_K_eV": 0.01}}, "hole_capture": {"reaction": "Mg_Si–K_i(0) + h⁺ → Mg_Si–K_i(+1)", "centre": "neutral", "energy_released_eV": {"HSE06": 2.14, "DD-r²SCAN": 3.45, "HISS": 2.78, "r²SCAN": 0.94}, "Marcus's_barrier_eV": {"HSE06": 0.18, "DD-r²SCAN": 0.11, "HISS": 0.2}, "absorbed_light_that_frees_the_carrier_eV": {"HSE06": 6.73, "DD-r²SCAN": 8.78, "HISS": 7.92, "r²SCAN": 5.32}, "no_cross_section": "No usable electron–phonon coupling was obtained."}, "agreement_between_methods": {"the_level_lies": {"in the gap's lower half": "HSE06, DD-r²SCAN, HISS and r²SCAN"}, "the_lower_barrier_on_the_curves_is": {"the electron's": "HSE06, DD-r²SCAN, HISS and r²SCAN"}, "the_electron's_capture_is": {"inverted": "HSE06, DD-r²SCAN, HISS and r²SCAN"}, "the_hole's_capture_is": {"not inverted": "HSE06, DD-r²SCAN, HISS and r²SCAN"}, "range_of_λ_among_the_hybrids_as_percent_of_its_mean": 26}, "atoms_in_HSE06": {"orbital_that_takes_the_carrier": "By Löwdin's projections at x = 0.43 and one k-point, which can make like atoms differ, it has 44% on O1 (mostly p) and 43% on O2 (mostly p), and 1% on the half of the atoms that is furthest from the defect.", "bonds_and_near_distances_that_change_most_Å_from_+1_to_0": ["O1–O2 1.435 → 2.350", "O1–Mg1 2.753 → 2.046", "O5–Mg1 2.088 → 2.788", "O2–Mg1 2.115 → 1.878", "O6–K1 2.752 → 2.907", "O8–K1 3.220 → 3.073"], "columns": "atom | place at x = 0, in Å from the defect's middle | move to x = 1, in Å | moments at x = 0 and 1, in μB | Bader charges likewise", "nearest_atoms": ["K1 | -1.36 0.61 0.54 | -0.06 0.17 0.15 | 0.00 0.01 | 0.85 0.84", "Mg1 | 0.14 -1.55 -1.21 | 0.08 0.61 0.44 | 0.00 0.01 | 1.77 1.76", "O1 | 1.04 0.68 0.12 | -0.06 -0.24 0.40 | 0.00 0.34 | -0.83 -1.35", "O2 | 1.75 -0.35 -0.56 | 0.32 -0.63 -0.43 | 0.00 0.54 | -0.87 -1.19", "Si1 | 1.61 1.74 1.34 | -0.09 -0.08 0.08 | 0.00 0.02 | 3.32 3.33", "O3 | -0.51 -1.96 0.47 | -0.32 0.05 -0.11 | 0.00 0.00 | -1.66 -1.66", "O4 | -0.96 -0.14 -1.88 | 0.01 0.30 0.10 | 0.00 0.00 | -1.65 -1.65", "O5 | -0.48 -2.95 -2.64 | 0.06 0.04 -0.01 | 0.00 0.00 | -1.70 -1.68", "O6 | -2.45 -1.33 2.15 | -0.13 -0.04 0.11 | 0.00 0.00 | -1.67 -1.68", "Si2 | 2.65 -0.03 -2.00 | 0.16 -0.17 -0.21 | 0.00 0.02 | 3.32 3.33", "O7 | 2.46 -1.39 -2.89 | 0.31 0.12 -0.54 | 0.00 0.04 | -1.67 -1.66", "O8 | -0.99 3.50 -0.84 | -0.03 -0.04 0.06 | 0.00 0.00 | -1.67 -1.67"]}, "curves_in_HSE06": {"columns": "x | Q in u½Å | the cell's energy in eV above its own minimum, of Mg_Si–K_i(+1) | of Mg_Si–K_i(0). Brackets mark a point that the curve leaves out, as one charge's electrons are changing their state there or before it, and a dash one that wasn't obtained.", "points": ["-0.34 | -2.92 | 2.644 | –", "-0.26 | -2.27 | 1.439 | –", "-0.18 | -1.59 | 0.631 | –", "-0.12 | -0.99 | 0.222 | (5.594)", "0.00 | 0.00 | 0.000 | 4.255", "0.14 | 1.23 | 0.240 | 2.593", "0.29 | 2.47 | 0.783 | 1.474", "0.43 | 3.70 | 1.424 | 0.805", "0.57 | 4.93 | 1.988 | 0.421", "0.71 | 6.16 | 2.336 | 0.191", "0.86 | 7.40 | 2.518 | 0.052", "1.00 | 8.63 | 2.635 | 0.000", "1.24 | 10.70 | 2.976 | 0.196", "1.41 | 12.17 | 3.500 | 0.633", "1.59 | 13.69 | (4.393) | 1.440", "1.76 | 15.15 | – | 2.637"]}, "host_crystal": {"primitive_cell_Å": ["4.9192 0.0000 0.0000", "-2.4596 4.2602 0.0000", "0.0000 0.0000 5.4160"], "supercell_matrix": [[-2, 1, 0], [-2, -3, 0], [2, 1, 2]], "nearest_image_Å": 13, "means_over_directions_in_r²SCAN": {"optical_permittivity": 2.4, "static_permittivity": 4.5, "mean_longitudinal_optical_phonon_meV": 124}, "masses_of_one_band_and_valley_in_HSE06": {"electron": {"density_of_states": 0.49, "harmonic_mean": 0.49}, "hole": {"density_of_states": 4.2, "harmonic_mean": 3.0}}}, "notes_on_the_results": {"notes_with_values_in_HSE06_unless_they_name_another_method": ["This Mg_Si–K_i(+1) lies 0.09 eV above the lowest that was found at that charge, and so is metastable. The level between the two charges' lowest states is at 2.23 eV from the valence band's edge.", "In Mg_Si–K_i(+1), Mg has left its site.", "At the other charge's structure Mg_Si–K_i(+1) has a lower electronic state than the one whose values are given: by 0.85 eV in HSE06 (net spin 0 μB), 2.45 eV in DD-r²SCAN (net spin 2 μB), 1.83 eV in HISS (net spin 2 μB) and 0.50 eV in r²SCAN (net spin 2 μB).", "In HSE06, DD-r²SCAN and HISS an atom moves by over 0.6 Å, so one straight vibration describes the change only roughly.", "In DD-r²SCAN and HISS an atom ended over 0.25 Å from its start, so the values are for another structure than HSE06's.", "In r²SCAN a curve has a hump between the minima, so the straight line is a poor path, and its barriers, phonon energies and cross-sections may be far off.", "A level that involves a strongly relaxed state can depend on the cell. "]}, "run_times": ["HSE06 relaxation and search for lower electronic states in our DFT code, 4 runs (145 atoms): 22 to 27 s each on one H100.", "HSE06 in our DFT code: both charges' relaxations, the points of both curves, and the searches for lower electronic states (145 atoms): 188 s on one H100.", "HSE06 relaxation of the perfect supercell, and band edges in the primitive cell, in our DFT code (144 atoms): 15 s on one H200.", "HSE06 electron–phonon couplings with the band edges in our DFT code (145 atoms): 54 s on one H100.", "DD-r²SCAN in our DFT code: both charges' relaxations, the points of both curves, and the searches for lower electronic states (145 atoms): 322 s on one H100.", "DD-r²SCAN relaxation of the perfect supercell, and band edges in the primitive cell, in our DFT code (144 atoms): 14 s on one H200.", "HISS in our DFT code: both charges' relaxations, the points of both curves, and the searches for lower electronic states (145 atoms): 354 s on one H100.", "HISS relaxation of the perfect supercell, and band edges in the primitive cell, in our DFT code (144 atoms): 24 s on one H200.", "r²SCAN in our DFT code: both charges' relaxations, the points of both curves, and the searches for lower electronic states (145 atoms): 747 s on 32 vCPUs (AMD EPYC 9755).", "r²SCAN relaxation of the perfect supercell, and band edges in the primitive cell, in our DFT code (144 atoms): 10 s on 32 vCPUs (AMD EPYC)."]}